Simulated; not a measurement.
{"formula": "Au4InSi", "space_group": "P-1", "property": "orbital make-up of the electronic states", "method": {"name": "r²SCAN, with Löwdin's projections of the states", "program": "our DFT code", "known_error": "In our tests on 61 crystals, our DFT code and VASP agreed within 0.05 eV on a centre and 1 point on a share nine times in ten, but another choice of orbitals often changes a share by 10 to 60% of itself, and typically moves a centre by 0.1 eV, or by 0.3 for an early metal's d and 0.7 for a metal's p."}, "notes": ["Our DFT code projects the states on free atoms' orbitals, made orthogonal by Löwdin's method, and our own script averages over energy, so counts and shares are approximate.", "A shell's centre is the mean energy of the middle 80% of its filled states, over all its element's atoms, and its marks are the means around their 10% and 90% points. Its count includes its share of the bonds, so a formally empty shell has one too.", "Energies are from the Fermi level, and states are counted down to −12 eV, or −17 for In 5s, In 5p and Si 3p. A shell may have gaps between its marks, so its centre is a mean and needn't be a level. Weight in a distant band can pull a mark far out, and the centre too.", "Densities of states are of both spins, and are converged to about 5%, except beside narrow peaks and in dips. Those at the Fermi level are averaged over about 0.1 eV, so beside a steep edge they take in its tail.", "The rest of the states lies in shells that aren't named, such as most elements' outer s, or in no orbital, as between the atoms. Most metals' empty p shells aren't projected on, so their neighbours' counts and shares take in part of that weight.", "These states are calculated without spin–orbit coupling, which would split Au 5d and In 5p."], "caution": "The crystal's structure or ground state is in some doubt; see the notes after the results.", "structure": {"cell": {"a": 4.732, "b": 7.537, "c": 7.073, "alpha": 100.05, "beta": 104.34, "gamma": 98.81}, "sites": [["Au", "2i", 0.2462, 0.4175, 0.0711], ["Au", "2i", 0.0755, 1.0648, 0.813], ["Au", "2i", 0.1354, 0.428, 0.6644], ["Au", "2i", 0.5179, 0.1545, 0.2614], ["In", "2i", 0.4253, 0.7839, 0.3043], ["Si", "2i", -0.0645, 0.7298, 0.6863]], "relaxed_in": "r²SCAN", "starting_structure": "a calculated one from the Alexandria database"}, "values": {"filled_shells": {"Au 5d": {"electrons_per_atom": 9.6, "centre_eV": -4.91, "lower_mark_eV": -6.6, "upper_mark_eV": -3.2}, "In 5s": {"electrons_per_atom": 1.4, "centre_eV": -5.69, "lower_mark_eV": -8.3, "upper_mark_eV": -1.0}, "In 5p": {"electrons_per_atom": 2.1, "centre_eV": -3.88, "lower_mark_eV": -7.6, "upper_mark_eV": -0.6}, "Si 3p": {"electrons_per_atom": 3.0, "centre_eV": -4.23, "lower_mark_eV": -7.6, "upper_mark_eV": -0.7}}, "states_at_the_fermi_level_per_eV_per_atom": 0.27, "mean_states_per_eV_per_atom_in_ranges_from_the_fermi_level": {"−1.5 to 0 eV": 0.33, "−0.3 to 0 eV": 0.26, "0 to 0.3 eV": 0.27, "0 to 1.5 eV": 0.28}, "shares_at_the_fermi_level_percent": {"In 5p": 22, "Si 3p": 20, "Au 5d": 19, "In 5s": 8, "the rest": 31}, "states_at_the_fermi_level_per_eV_per_atom_of_its_element": {"Au 5d": 0.078, "In 5s": 0.13, "In 5p": 0.36, "Si 3p": 0.33}}, "ground_state": {"method": "r²SCAN", "program": "our DFT code", "energy_above_hull_meV_per_atom": 7, "magnetic_order": "none"}, "notes_on_the_results": {"notes": ["Within 1.5 eV of the Fermi level the density of states, per eV and atom and averaged over about 0.1 eV, is highest (0.37) at −0.85 eV. Within 1.5 eV of the Fermi level it is lowest (0.25) at +0.55 eV.", "The remaining notes are on the crystal's structure and ground state.", "The crystal's relaxation moved far from the starting structure."]}, "run_times": {"this_property": ["Our DFT code, r²SCAN single point with density of states (12 atoms, 240 k-points, 1,350-point k-mesh for the density of states): 2.2 min on 16 vCPUs (Intel Xeon)."]}}